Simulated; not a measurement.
{"formula": "NbFe6Ge6", "space_group": "P6/mmm", "property": "surface energy and work function", "of": {"face": "(0 0 0 1)", "termination": "half a plane of Ge, with Ge at 1.36 Å beneath it as cut"}, "method": {"name": "r²SCAN on a slab", "program": "dft", "known_error": "In our r²SCAN tests on four faces of Fe and Ni, work functions were 0.25 to 1.0 eV too low, and Fe's mean surface energy matched measurement; other magnets' are untested."}, "notes": ["The slab was started in the crystal's magnetic order, and no other was tried at the face.", "The surface stress is rough: in our test on one face of a metal, it went from 0.8 to 1.9 N/m with the mesh and the thickness.", "The moments are sizes, for each element's outermost atoms, however deep those lie. Each is within a sphere whose radius is about 0.4 of its atom's shortest bond, so a change in that bond at the face changes the value by that alone.", "The cut leaves half of one plane on each side, and a face that ends in a whole plane can have very different values.", "The cut breaks 27.5 Fe–Ge (2.49 Å) and 4.6 Ge–Ge (2.71 Å) bonds per nm², for the two new faces together.", "The slab is bare and stoichiometric. A learned potential (PET-OMat) chose its cut and starting positions, from which r²SCAN relaxed it. A reconstruction may have been missed, and no other thickness was tried.", "The remaining notes are on the crystal's structure and ground state.", "r²SCAN puts the magnetic metals Cr, Fe and Co too low in energy beside many of their compounds, so one that has been made can seem unstable, most of all where that element is among its competing phases.", "r²SCAN can give a metal moments that are too large, or that the real one lacks, and can choose the wrong order."], "structure": {"cell": {"a": 5.017, "c": 8.115}, "sites": [["Nb", "1a", 0, 0, 0], ["Fe", "6i", 0.5, 0, 0.2497], ["Ge", "2c", "1/3", "2/3", 0], ["Ge", "2d", "1/3", "2/3", 0.5], ["Ge", "2e", 0, 0, 0.333]], "relaxed_in": "r²SCAN", "starting_structure": "a calculated one from the Materials Project", "slab": {"atoms": 52, "thickness_A": 16.2, "surface_cell": {"a": 5.02, "b": 8.69, "gamma": 90.0}}}, "values": {"surface_energy_J_per_m2": 1.23, "work_function_eV": 5.1, "tensile_surface_stress_averaged_over_directions_N_per_m": 2.6, "outer_atoms_move_out_from_slab_middle_A": {"Ge": 0.1}, "moment_within_spheres_of_topmost_atoms_μB": {"Fe": {"least": 2.57, "greatest": 2.87}}, "their_moment_within_spheres_in_the_crystal_μB": {"Fe": 2.5}}, "ground_state": {"method": "r²SCAN", "program": "dft", "energy_above_hull_meV_per_atom": 11, "magnetic_order": "antiferromagnetic"}, "notes_on_the_results": {"notes": ["Another cut of this face gives 1.2 J/m², as the mean of its two sides."]}, "run_times": {"this_property": ["The learned potential PET-OMat, first guess at the structure, which DFT may not use (13 atoms): 14 s on 4 vCPUs (AMD EPYC).", "The learned potential PET-OMat, screening and relaxations of candidate slabs, 3 runs (at most 96 atoms): from 61 s (1 face) to 2.8 min (12 faces) on 16 vCPUs, summing to 5.1 min.", "r²SCAN relaxation in a fixed cell (26 atoms, 64 k-points, spin-polarised, cell with vacuum, 4 steps): 3.0 min on 4 vCPUs (Intel Xeon Platinum 8259CL).", "r²SCAN relaxation in a fixed cell (52 atoms, 40 k-points, spin-polarised, cell with vacuum, 6 steps): 9 s on one H100 GPU.", "r²SCAN relaxation in a fixed cell (39 atoms, 40 k-points, spin-polarised, cell with vacuum, 5 steps): 4.0 min on 16 vCPUs (AMD EPYC).", "r²SCAN single point, 3 runs (spin-polarised): from 64 s (13 atoms, 968 k-points) to 4.6 min (13 atoms, 1,155 k-points) on 4 vCPUs (Intel Xeon), summing to 8.7 min.", "r²SCAN single point, 3 runs (spin-polarised): from 1.8 min (13 atoms, 1,122 k-points) to 4.2 min (52 atoms, 77 k-points, cell with vacuum) on 16 vCPUs, summing to 9.2 min.", "r²SCAN single point (39 atoms, 77 k-points, spin-polarised, cell with vacuum): 9 s on one H100 GPU.", "r²SCAN relaxation in a fixed cell (39 atoms, 32 k-points, spin-polarised, cell with vacuum, 6 steps): 3.3 min on 16 vCPUs (AMD EPYC).", "r²SCAN single point (39 atoms, 66 k-points, spin-polarised, cell with vacuum): 3.0 min on 16 vCPUs (AMD EPYC).", "Together these used 7.3 vCPU-hours and 18 s of an H100.", "These runs were for 4 cuts of its faces together."]}}